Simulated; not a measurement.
{"formula": "V2CoIr2CuAl2", "space_group": "P-4m2", "property": "magnetic ground state among collinear orders", "method": {"name": "r²SCAN", "program": "dft", "known_error": "On metals of V to Ni other than oxides and halides in our tests, it told rightly whether a magnet has a net moment or is an antiferromagnet in 82 of 96, made strong magnets' net moments 14% too large on average, and gave moments to 13 of 22 that have no magnetic order. Its competing phases and elements may have used any of our builds. Put on one zero, their energies agreed within 0.13 meV per atom in nine of ten, but about one magnetic run in fifty ended in another state."}, "notes": ["The moments are spins alone, and a site's is that within a sphere whose radius is about 0.4 of its atom's shortest bond.", "The values with spin–orbit coupling rest on a further run, with no atom moved and the spins started along c. All the others leave it out.", "Moments that are too large can reverse the polarisation's sign, as they do in iron.", "r²SCAN puts the magnetic metals Cr, Fe and Co too low in energy beside many of their compounds, so one that has been made can seem unstable, most of all where that element is among its competing phases.", "In our tests r²SCAN made most magnetic metals' net moments too large, a few by over half. A weak moment can be several times too large, and even a large one may not be real."], "caution": "Some of these results are doubtful; see the notes after them.", "structure": {"cell": {"a": 4.198, "c": 5.951}, "sites": [["V", "2g", 0, 0.5, 0.2459], ["Co", "1a", 0, 0, 0], ["Ir", "1b", 0.5, 0.5, 0], ["Ir", "1d", 0, 0, 0.5], ["Cu", "1c", 0.5, 0.5, 0.5], ["Al", "2g", 0, 0.5, 0.7498]], "relaxed_in": "r²SCAN", "starting_structure": "a calculated one from the Open Quantum Materials Database"}, "values": {"magnetic_order": "ferromagnetic", "kind_of_order_is_decided_in_this_method": true, "net_moment_μB_per_formula_unit": 2.33, "magnetisation_T": 0.26, "site_moments_μB": {"V": 0.38, "Co": 1.66}, "spin_polarisation_at_fermi_level_percent": -37, "with_spin_orbit": {"sizes_of_spin_moments_μB": {"V": 0.38, "Co": 1.67}, "net_spin_moment_μB_per_formula_unit": 2.33}, "without_it_on_the_same_k_points": {"sizes_of_spin_moments_μB": {"V": 0.38, "Co": 1.66}, "net_spin_moment_μB_per_formula_unit": 2.32}, "list_of_orders": [{"order": "parallel spins", "energy_meV_per_magnetic_atom": 0}, {"order": "spins opposed in none of the Co–Co pairs at 4.20 Å and 1/6 at 5.94 Å", "energy_meV_per_magnetic_atom": 8.6}, {"order": "spins opposed in none of the Co–Co pairs at 4.20 Å and 1/3 at 5.94 Å", "energy_meV_per_magnetic_atom": 23}, {"order": "spins opposed in half of the Co–Co pairs at 4.20 Å and 2/3 at 5.94 Å", "energy_meV_per_magnetic_atom": 41}, {"order": "spins opposed in all of the Co–Co pairs at 4.20 Å and none at 5.94 Å", "energy_meV_per_magnetic_atom": 50}]}, "ground_state": {"method": "r²SCAN", "program": "dft", "energy_above_hull_meV_per_atom": 55}, "notes_on_the_results": {"notes": ["By their coarse meshes of k-points, the list's energies can be several meV off.", "The polarisation is averaged over about 0.1 eV, and is negative since it favours the minority spin.", "This is the lowest state found from nine collinear starts. The list's distances and energies, per Co, are from rougher runs with fewer k-points, on the structure relaxed from parallel spins. With the full k-points, and relaxed only where that promised a gain, the best other state lies 5.9 meV per Co higher. The list leaves out further states, from +51 up."]}}